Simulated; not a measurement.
{"formula": "Pd3PtAg2", "space_group": "P2_1/m", "property": "plasma frequency and Fermi velocity", "method": {"name": "r²SCAN", "program": "The DFT code and BoltzTraP2 26.3.1", "known_error": "In our tests on 28 metals, its plasma frequencies missed the measured ones by 13% in the median and were mostly too high, most of all in the magnets Fe and FeSn, at 1.7 and 2.6 times the measured."}, "notes": ["BoltzTraP2 interpolated the bands from 6118 irreducible k-points. The sums over the Fermi surface are at 300 K, without spin–orbit coupling. The plasma frequency is Drude's, unscreened. All electrons are taken to have one mean free path λ, which isn't calculated. Correlations that make electrons heavier are left out."], "values": {"plasma_frequency_eV": 4.64, "rms_fermi_velocity_1e5_m_per_s": 3.65, "resistivity_times_mean_free_path_1e-16_ohm_m2": 9.89, "lowest_plasma_frequency_eV": 3.6, "highest_plasma_frequency_eV": 5.76, "resistivity_times_mean_free_path_along_best_axis_1e-16_ohm_m2": 6.21, "resistivity_times_mean_free_path_along_worst_axis_1e-16_ohm_m2": 16.1}, "structure": {"cell": {"a": 7.99, "b": 2.778, "c": 8.468, "beta": 90.85}, "sites": [["Pd", "2e", 0.1183, 0.25, 0.4125], ["Pd", "2e", 0.6216, 0.25, 0.0859], ["Pd", "2e", 0.6253, 0.25, 0.7497], ["Pt", "2e", 0.1287, 0.25, 0.7503], ["Ag", "2e", 0.1281, 0.25, 0.0831], ["Ag", "2e", 0.6271, 0.25, 0.4198]], "relaxed_in": "r²SCAN", "starting_structure": "a calculated one from the Alexandria database"}, "ground_state": {"method": "r²SCAN", "program": "dft", "energy_above_hull_meV_per_atom": 36, "magnetic_order": "none"}, "notes_on_the_results": {"notes": ["The plasma frequency is 5.76 eV along b, 4.30 along c and 3.60 normal to the bc plane, with a root mean square of 4.64. On their own k-mesh, these sums have 0.97 states per eV and atom at the Fermi level.", "The resistivity times λ is 6.21 × 10⁻¹⁶ Ω m² along b, 12.5 at 3° from c and 16.1 at 3° from the normal to the bc plane, with a harmonic mean of 9.89."]}, "run_times": {"this_property": ["r²SCAN single point with band energies, 22 runs (12 atoms, 264 k-points): from 14 s (bands at 118 k-points) to 31 s (bands at 320 k-points) on 16 vCPUs, summing to 8.7 min.", "BoltzTraP2, band interpolation and Boltzmann transport, 4 runs (12 atoms, 17 bands): from 14 s (792 irreducible k-points) to 34 s (2,195 irreducible k-points) on 4 vCPUs (AMD EPYC), summing to 80 s.", "BoltzTraP2, band interpolation and Boltzmann transport (12 atoms, 17 bands, 6,118 irreducible k-points): 1.8 min on 32 vCPUs (Intel Xeon).", "Together these used 3.3 vCPU-hours."]}}